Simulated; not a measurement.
{"material": "amorphous SiO₂/largely crystalline HfO₂ with an oxide layer of 75% Nb and 25% La", "family": "dipole layers between amorphous silica and largely crystalline hafnia", "design": {"dopant": "Nb", "codopant": "La", "share": 25}, "added_cations_1e14_per_cm2": {"La": 1.81, "Nb": 5.44}, "method": "Learned potentials made this structure. NEP89 quenched the two films, and PET-MAD relaxed them, and then, with every mass set to 25 u, melted the middle of the stack at 5000 K, held it at 3200 K for 4.5 ps, cooled it to 1400 K in 9 ps and then to 100 K, and relaxed it. r²SCAN at 500 eV (PAW, Γ point, dipole correction) then relaxed it for up to 12 steps, towards 0.12 eV/Å. Atoms tagged 0 stayed where the potentials put them, and those tagged 2 moved as one body. The undoped stacks' and crystalline oxides' values were calculated beforehand in the DFT code, with the same PAW files. A threshold shift is the vacuum step of a blank, which is the same stack with a layer of HfO₂, less this stack's.", "check_against_measurements": "This method missed its check: for six elements, differences between mean shifts were 0.32 V off, where 0.25 was allowed and predicting no change gives 0.44. That supports a large change's direction, and not its size. The other quantities are unchecked. No measured shift was compared for Nb.", "limits": "There is no silicon channel, gate metal or fixed charge, and the layer was put at the interface by hand. The potentials have no explicit long-range electrostatics. PET-MAD's energies favour large dipoles more than r²SCAN's do, so it probably exaggerates differences between layers. The slab's free faces can set its gap. The melt's height is fixed by an assumed volume for each oxide, which the added thickness mostly repeats.", "note": "This is one small glass. Its step scatters from glass to glass by 0.6 to 1.2 V, depending on the layer, so only the mean of many is a prediction. A state's shares are as the DFT code divides it among the atoms, and another division would give other shares.", "zero_of_the_shifts": "The blank only adds HfO₂ to HfO₂, which should shift nothing, yet its vacuum step lies 0.26 ± 0.05 V from that of the stack with no layer, for an unknown cause. So the zero of these shifts is unsure by about that much, and those from the blank were mostly more negative than the measured ones. This layer's mean shift is negative from the blank and positive from the stack with no layer, so the calculation doesn't show which way it moves a threshold.", "threshold_shift_of_all_cells_V": {"mean": -0.256, "standard_error": 0.071, "cells": 127, "mean_from_the_stack_with_no_layer": 0.009}, "r2SCAN": {"vacuum_step_hafnia_less_silica_eV": -0.758, "slab_gap_eV": 2.64, "highest_filled_state_shares": {"Si": 0.0, "O": 0.95, "Hf": 0.05, "La": 0.0, "Nb": 0.0}, "lowest_empty_state_shares": {"Si": 0.02, "O": 0.33, "Hf": 0.03, "La": 0.01, "Nb": 0.61}, "threshold_shift_V": -1.644, "largest_force_left_eV_per_angstrom": 0.107, "dopants": {"La": {"effective_coordination_number": 5.09, "oxygen_bond_angstrom": 2.427, "share_of_its_oxygens_on_Si": 0.67, "share_of_its_oxygens_on_Hf": 0.33}, "Nb": {"effective_coordination_number": 4.62, "oxygen_bond_angstrom": 1.918, "share_of_its_oxygens_on_Si": 0.3, "share_of_its_oxygens_on_Hf": 0.56}}, "Si_O_Si_bridges": 40, "oxygens_on_one_Si": 16, "O_O_bonds": 0}, "structure_from_the_learned_potentials": {"cell_angstrom": [10.5, 10.5, 30.0], "elements": "Si O O O O O Si Si Si O O Si O O O O Si O Si O O Si Si O O O Si O O Si O O Si Si O Si O Si O O Si Si Si O O O O O Si O O O O O O O O O Si O O O Si O Si O Si O O O Si O Hf Hf Hf O O O O O O O O O O O O Hf Hf Hf O O Hf Hf Hf O Hf Hf O Hf Hf O O O O O Hf O O O Hf Hf O Hf O O O Hf O Hf O O O O O O O O Hf O O O O O O Hf Hf Hf O Hf O O O O O O O O La O O O O La O Nb O O O O Nb O O Nb O O Nb Nb Nb O", "tags": "11100010111010010101100000010100011110001100100101010010101101101001010122221122211221111112112221212121112211112111221221111222221221212221112211111111111111111111111111", "positions_angstrom": [[8.28, 3.962, 10.887], [8.956, 5.141, 10.01], [6.484, 1.24, 10.435], [1.648, 9.165, 5.738], [3.771, 7.743, 5.36], [7.476, 1.032, 6.001], [1.318, 1.563, 13.678], [8.667, 5.42, 8.414], [9.589, 2.213, 17.879], [1.308, 2.072, 15.209], [2.764, 1.9, 12.99], [5.131, 8.196, 6.147], [8.739, 0.228, 12.038], [7.151, 5.95, 8.294], [3.136, 3.356, 7.304], [4.918, 9.767, 10.328], [9.757, 3.975, 6.392], [6.761, 3.876, 10.38], [4.71, 3.02, 7.276], [0.13, 2.069, 12.67], [1.874, 4.53, 9.342], [0.182, 9.459, 6.354], [2.316, 7.725, 6.057], [6.136, 0.165, 8.023], [9.752, 8.157, 6.017], [8.655, 4.036, 7.581], [6.038, 0.501, 6.464], [1.025, 7.864, 13.114], [9.465, 2.635, 5.587], [2.205, 5.71, 10.435], [4.958, 1.707, 6.338], [1.26, 6.576, 5.637], [10.224, 6.617, 6.202], [10.448, 7.196, 12.098], [1.03, 10.466, 13.69], [5.715, 2.669, 10.265], [8.344, 8.398, 14.587], [5.891, 5.716, 7.306], [1.317, 1.88, 8.605], [0.708, 3.971, 7.109], [6.228, 10.321, 9.589], [8.824, 6.799, 14.591], [0.189, 0.71, 8.764], [9.818, 6.382, 7.773], [7.083, 8.765, 12.349], [0.458, 9.828, 7.93], [9.933, 0.17, 5.638], [4.62, 2.641, 11.426], [9.016, 1.282, 6.355], [8.068, 4.125, 12.515], [6.062, 6.858, 6.132], [0.076, 0.504, 10.35], [9.345, 1.273, 7.975], [4.539, 5.926, 8.197], [3.146, 6.981, 9.961], [2.402, 7.455, 7.667], [9.55, 8.285, 11.287], [9.585, 5.311, 5.464], [9.772, 1.352, 11.494], [9.09, 2.59, 10.707], [4.741, 8.423, 7.718], [9.918, 6.45, 15.675], [6.924, 8.987, 13.963], [5.104, 2.772, 8.82], [8.288, 9.294, 11.372], [5.697, 9.625, 5.641], [1.774, 3.389, 8.174], [0.81, 6.283, 11.073], [5.662, 4.224, 6.706], [9.883, 3.289, 16.753], [3.788, 7.325, 8.474], [7.605, 9.482, 9.912], [4.5, 4.471, 24.2], [8.0, 9.724, 24.218], [6.249, 1.807, 23.103], [8.0, 0.692, 22.826], [3.795, 5.551, 18.888], [4.151, 0.808, 16.109], [6.251, 8.429, 24.587], [4.501, 3.218, 22.615], [8.003, 8.473, 22.633], [0.615, 1.738, 18.462], [9.96, 8.846, 17.423], [6.247, 5.618, 24.632], [6.246, 0.372, 24.639], [6.55, 10.18, 16.607], [6.619, 4.229, 20.474], [4.71, 10.048, 17.653], [3.936, 7.617, 19.533], [5.769, 6.815, 16.127], [1.011, 6.428, 18.299], [4.5, 0.691, 22.818], [6.05, 1.497, 15.526], [1.094, 2.638, 20.419], [4.499, 9.725, 24.215], [0.999, 0.692, 22.819], [0.999, 4.472, 24.205], [8.761, 4.287, 20.648], [4.502, 8.471, 22.631], [6.511, 2.6, 19.177], [7.998, 4.471, 24.203], [6.487, 0.073, 14.05], [2.749, 0.375, 24.636], [6.124, 5.507, 17.741], [1.742, 9.893, 16.23], [5.757, 2.933, 17.154], [2.751, 7.061, 23.112], [9.746, 3.179, 24.578], [0.16, 4.197, 19.602], [2.772, 3.34, 17.164], [4.509, 4.705, 20.757], [1.09, 5.827, 20.295], [9.752, 8.431, 24.589], [7.098, 6.806, 18.947], [9.824, 6.053, 21.151], [3.263, 0.729, 18.537], [8.0, 5.946, 22.82], [9.749, 1.81, 23.107], [8.807, 0.818, 17.497], [9.751, 7.062, 23.113], [2.751, 5.62, 24.633], [2.718, 6.954, 20.942], [4.623, 9.412, 19.89], [2.435, 4.316, 20.774], [2.698, 1.556, 21.025], [2.751, 3.18, 24.571], [0.995, 3.219, 22.621], [9.751, 0.374, 24.64], [2.75, 1.808, 23.101], [7.999, 3.219, 22.618], [2.429, 8.642, 18.534], [9.749, 5.62, 24.633], [1.001, 5.944, 22.819], [4.297, 5.396, 15.993], [1.0, 8.47, 22.631], [2.18, 1.314, 16.935], [1.0, 9.726, 24.214], [6.25, 7.062, 23.111], [6.248, 3.177, 24.572], [4.423, 0.815, 20.377], [5.595, 6.674, 20.424], [5.763, 8.088, 14.613], [4.501, 5.944, 22.814], [2.75, 8.432, 24.585], [1.969, 7.415, 15.745], [7.464, 7.633, 17.039], [8.488, 2.867, 18.952], [9.382, 6.432, 13.084], [4.668, 0.362, 12.312], [7.415, 5.832, 14.819], [5.833, 0.771, 18.733], [7.52, 2.843, 15.058], [3.518, 9.271, 13.71], [0.923, 4.703, 16.024], [3.002, 4.897, 11.589], [6.847, 4.143, 13.918], [8.489, 5.618, 19.157], [7.705, 8.907, 19.205], [2.461, 4.336, 14.174], [6.14, 1.658, 20.994], [8.158, 9.46, 17.557], [5.249, 2.654, 14.057], [4.851, 7.974, 17.577], [1.92, 8.948, 14.385], [5.253, 4.943, 13.251], [9.77, 2.301, 21.054], [4.384, 4.296, 17.501], [3.664, 3.813, 12.971], [1.169, 8.051, 17.333], [4.518, 3.156, 19.445]]}, "structure_after_r2SCAN": {"cell_angstrom": [10.5, 10.5, 30.0], "elements": "Si O O O O O Si Si Si O O Si O O O O Si O Si O O Si Si O O O Si O O Si O O Si Si O Si O Si O O Si Si Si O O O O O Si O O O O O O O O O Si O O O Si O Si O Si O O O Si O Hf Hf Hf O O O O O O O O O O O O Hf Hf Hf O O Hf Hf Hf O Hf Hf O Hf Hf O O O O O Hf O O O Hf Hf O Hf O O O Hf O Hf O O O O O O O O Hf O O O O O O Hf Hf Hf O Hf O O O O O O O O La O O O O La O Nb O O O O Nb O O Nb O O Nb Nb Nb O", "tags": "11100010111010010101100000010100011110001100100101010010101101101001010122221122211221111112112221212121112211112111221221111222221221212221112211111111111111111111111111", "positions_angstrom": [[8.37, 3.935, 10.866], [9.012, 5.136, 9.994], [6.589, 1.228, 10.381], [1.648, 9.165, 5.738], [3.771, 7.743, 5.36], [7.476, 1.032, 6.001], [1.483, 1.503, 13.698], [8.667, 5.42, 8.414], [9.884, 2.088, 17.883], [1.529, 1.998, 15.234], [2.909, 1.876, 12.985], [5.131, 8.196, 6.147], [8.822, 0.205, 12.041], [7.151, 5.95, 8.294], [3.136, 3.356, 7.304], [5.051, 9.722, 10.343], [9.757, 3.975, 6.392], [6.872, 3.828, 10.308], [4.71, 3.02, 7.276], [0.266, 1.992, 12.703], [1.918, 4.506, 9.352], [0.182, 9.459, 6.354], [2.316, 7.725, 6.057], [6.136, 0.165, 8.023], [9.752, 8.157, 6.017], [8.655, 4.036, 7.581], [6.038, 0.501, 6.464], [1.169, 7.822, 13.101], [9.465, 2.635, 5.587], [2.288, 5.672, 10.446], [4.958, 1.707, 6.338], [1.26, 6.576, 5.637], [10.224, 6.617, 6.202], [10.573, 7.176, 12.094], [1.239, 10.403, 13.692], [5.8, 2.645, 10.227], [8.526, 8.319, 14.554], [5.891, 5.716, 7.306], [1.317, 1.88, 8.605], [0.708, 3.971, 7.109], [6.331, 10.298, 9.577], [9.007, 6.714, 14.572], [0.189, 0.71, 8.764], [9.818, 6.382, 7.773], [7.223, 8.677, 12.323], [0.458, 9.828, 7.93], [9.933, 0.17, 5.638], [4.756, 2.618, 11.432], [9.016, 1.282, 6.355], [8.154, 4.099, 12.485], [6.062, 6.858, 6.132], [0.141, 0.477, 10.35], [9.345, 1.273, 7.975], [4.539, 5.926, 8.197], [3.18, 6.981, 9.968], [2.402, 7.455, 7.667], [9.689, 8.281, 11.282], [9.585, 5.311, 5.464], [9.876, 1.325, 11.52], [9.225, 2.582, 10.727], [4.741, 8.423, 7.718], [10.127, 6.336, 15.618], [7.086, 8.884, 13.944], [5.104, 2.772, 8.82], [8.405, 9.264, 11.356], [5.697, 9.625, 5.641], [1.774, 3.389, 8.174], [0.894, 6.226, 11.078], [5.662, 4.224, 6.706], [10.11, 3.18, 16.759], [3.788, 7.325, 8.474], [7.726, 9.475, 9.887], [4.876, 4.33, 24.216], [8.376, 9.582, 24.234], [6.625, 1.666, 23.119], [8.376, 0.55, 22.841], [4.139, 5.42, 18.908], [4.416, 0.703, 16.126], [6.627, 8.288, 24.603], [4.876, 3.077, 22.631], [8.379, 8.332, 22.648], [0.911, 1.629, 18.446], [10.265, 8.756, 17.449], [6.623, 5.477, 24.648], [6.622, 0.231, 24.655], [6.817, 10.066, 16.593], [6.969, 4.081, 20.501], [4.981, 9.924, 17.678], [4.285, 7.492, 19.558], [6.057, 6.702, 16.141], [1.352, 6.384, 18.353], [4.876, 0.55, 22.834], [6.294, 1.38, 15.52], [1.457, 2.51, 20.422], [4.875, 9.584, 24.23], [1.375, 0.551, 22.834], [1.375, 4.331, 24.221], [9.114, 4.154, 20.664], [4.878, 8.33, 22.647], [6.852, 2.454, 19.186], [8.374, 4.33, 24.219], [6.645, -0.033, 14.026], [3.125, 0.234, 24.652], [6.458, 5.37, 17.74], [2.004, 9.813, 16.212], [6.07, 2.798, 17.159], [3.127, 6.92, 23.128], [10.122, 3.038, 24.594], [0.54, 4.076, 19.594], [3.074, 3.245, 17.184], [4.878, 4.575, 20.785], [1.454, 5.687, 20.332], [10.128, 8.29, 24.604], [7.432, 6.68, 18.924], [10.194, 5.873, 21.188], [3.549, 0.638, 18.551], [8.376, 5.805, 22.836], [10.125, 1.668, 23.123], [9.069, 0.717, 17.5], [10.127, 6.921, 23.129], [3.127, 5.479, 24.649], [3.071, 6.838, 20.958], [4.924, 9.301, 19.905], [2.813, 4.188, 20.802], [3.054, 1.438, 21.05], [3.127, 3.038, 24.586], [1.371, 3.078, 22.637], [10.126, 0.233, 24.655], [3.126, 1.667, 23.117], [8.375, 3.078, 22.634], [2.863, 8.562, 18.444], [10.125, 5.478, 24.649], [1.377, 5.803, 22.835], [4.625, 5.257, 15.999], [1.376, 8.329, 22.647], [2.48, 1.228, 16.938], [1.375, 9.585, 24.23], [6.626, 6.921, 23.127], [6.624, 3.036, 24.588], [4.765, 0.695, 20.399], [5.95, 6.55, 20.421], [5.957, 7.973, 14.626], [4.877, 5.803, 22.83], [3.126, 8.291, 24.601], [2.181, 7.321, 15.731], [7.792, 7.511, 17.007], [8.834, 2.745, 18.998], [9.514, 6.378, 13.045], [4.784, 0.318, 12.32], [7.615, 5.74, 14.812], [6.123, 0.648, 18.73], [7.744, 2.738, 14.996], [3.713, 9.191, 13.71], [1.142, 4.617, 16.088], [3.13, 4.865, 11.574], [6.987, 4.049, 13.928], [8.823, 5.513, 19.201], [7.988, 8.793, 19.187], [2.638, 4.31, 14.19], [6.503, 1.511, 20.996], [8.442, 9.342, 17.546], [5.431, 2.575, 14.075], [5.228, 7.845, 17.63], [2.112, 8.87, 14.381], [5.4, 4.885, 13.26], [10.152, 2.168, 21.069], [4.712, 4.167, 17.522], [3.82, 3.79, 12.966], [1.491, 7.985, 17.349], [4.876, 3.033, 19.453]]}, "run_times": ["melt and quench of 2 cells with the learned potential PET-MAD, 64 runs (170 atoms): 2,543 to 5,488 s each on 4 vCPUs (AMD EPYC, Intel Xeon).", "r²SCAN relaxation, 128 runs (170 atoms): 110 to 845 s each on 16 vCPUs (AMD EPYC, Intel Xeon).", "HSE06 single point, 4 runs (170 atoms): 463 to 545 s each on 16 vCPUs (AMD EPYC)."]}